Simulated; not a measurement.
{"formula": "NaLiTiS3", "space_group": "P2_1/m", "property": "spin–orbit splittings at the band edges", "method": {"name": "r²SCAN with spin–orbit coupling", "program": "dft", "known_error": "In our tests on 11 semiconductors with no atom heavier than tellurium, r²SCAN's split-off energies were typically 5% under the measured ones (in Carrier and Wei, arXiv:cond-mat/0403409), while its gaps are usually too narrow, and its spin splittings have had only one test against measurement (Sakano et al., arXiv:1205.3005)."}, "notes": ["The bands, and so the gap, were made self-consistent with spin–orbit coupling, with no atom moved.", "The crystal has an inversion, which with time reversal keeps every level twofold, so no band's spins are split.", "Coordinates of k are in the reciprocal axes of the conventional cell."], "values": {"r²SCAN_gap_without_the_coupling_eV": 1.04, "r²SCAN_gap_with_the_coupling_eV": 1.04, "valence_top_at": "near k = (0, 0.11, 0)", "conduction_bottom_at": "near k = (0.21, 0, −0.17)", "valence_spin_splitting_meV": 0, "valence_spin_splitting_coefficient_α_eV_Å": 0, "conduction_spin_splitting_meV": 0, "conduction_spin_splitting_coefficient_α_eV_Å": 0}, "structure": {"cell": {"a": 6.896, "b": 3.554, "c": 9.013, "beta": 89.34}, "sites": [["Na", "2e", 0.075, 0.25, 0.334], ["Li", "2e", 0.7121, 0.25, 0.0143], ["Ti", "2e", 0.3992, 0.25, 0.6861], ["S", "2e", 0.1356, 0.25, 0.834], ["S", "2e", 0.4253, 0.25, 0.1845], ["S", "2e", 0.7059, 0.25, 0.4861]], "relaxed_in": "r²SCAN", "starting_structure": "a calculated one from the Alexandria database"}, "ground_state": {"method": "r²SCAN", "program": "dft", "energy_above_hull_meV_per_atom": 17, "magnetic_order": "none"}, "notes_on_the_results": {"notes": ["Without the coupling, neither edge is a threefold level that lies clear of the other bands, so no split-off energy is given.", "The remaining notes are on the crystal's structure and ground state.", "At its size, the gap in r²SCAN is typically 20 to 40% too narrow, by our tests, and can be under half the real one."]}, "run_times": {"this_property": ["r²SCAN+SOC single point with band energies (12 atoms, 40 k-points, with a search for the band edges over many further k-points): 9 s on 16 vCPUs (Intel Xeon)."]}}